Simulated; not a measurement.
{"formula": "Ag4Al7", "space_group": "Cm", "property": "electric field gradients and quadrupole couplings", "method": {"name": "r²SCAN", "program": "dft", "known_error": "In our tests on 74 crystals, 83 quadrupole couplings of various elements lay typically 10% from the measured ones, and within 25% four times in five, though small ones can be far off."}, "notes": ["The gradients are for atoms at rest. Vzz is the tensor's principal value of largest size. A coupling is the size of eQVzz/h, for the isotope's tabulated quadrupole moment Q (Stone, IAEA, INDC(NDS)-0833, 2021). A site's number counts its element's sites in the structure's order."], "caution": "Some of these results are doubtful; see the notes after them.", "values": {"sites": {"Ag1": {"Vzz_1e21_V_per_m2": -1.24, "asymmetry": 0.24}, "Ag2": {"Vzz_1e21_V_per_m2": -1.09, "asymmetry": 0.39}, "Ag3": {"Vzz_1e21_V_per_m2": -1.1, "asymmetry": 0.99}, "Ag4": {"Vzz_1e21_V_per_m2": 1.1, "asymmetry": 0.85}, "Al1": {"Vzz_1e21_V_per_m2": 0.71, "asymmetry": 0.38, "Vzz_axis": "along its bonds to Ag and Al", "isotope": "27Al", "quadrupole_coupling_size_MHz": 2.52, "highest_NQR_line_MHz": 0.736}, "Al2": {"Vzz_1e21_V_per_m2": -1.1, "asymmetry": 0.63, "Vzz_axis": "at 22° to its shortest bond (to Ag)", "isotope": "27Al", "quadrupole_coupling_size_MHz": 3.89, "highest_NQR_line_MHz": 1.1}, "Al3": {"Vzz_1e21_V_per_m2": -0.72, "asymmetry": 0.69, "Vzz_axis": "towards a neighbouring Al", "isotope": "27Al", "quadrupole_coupling_size_MHz": 2.55, "highest_NQR_line_MHz": 0.711}, "Al4": {"Vzz_1e21_V_per_m2": -0.49, "asymmetry": 0.34, "Vzz_axis": "along a (along its bonds to Ag and Al)", "isotope": "27Al", "quadrupole_coupling_size_MHz": 1.73, "highest_NQR_line_MHz": 0.507}, "Al5": {"Vzz_1e21_V_per_m2": -0.54, "asymmetry": 0.24, "Vzz_axis": "at 30° to its shortest bond (to Al)", "isotope": "27Al", "quadrupole_coupling_size_MHz": 1.93, "highest_NQR_line_MHz": 0.571}, "Al6": {"Vzz_1e21_V_per_m2": 0.73, "asymmetry": 0.3, "Vzz_axis": "along its bonds to Ag and Al", "isotope": "27Al", "quadrupole_coupling_size_MHz": 2.59, "highest_NQR_line_MHz": 0.763}, "Al7": {"Vzz_1e21_V_per_m2": 1.34, "asymmetry": 0.57, "Vzz_axis": "along its bonds to Ag and Al", "isotope": "27Al", "quadrupole_coupling_size_MHz": 4.76, "highest_NQR_line_MHz": 1.35}}}, "structure": {"cell": {"a": 14.279, "b": 3.987, "c": 6.543, "beta": 103.55}, "sites": [["Ag", "2a", 0, 0, 0], ["Ag", "2a", 0.0853, 0, 0.4497], ["Ag", "2a", 0.1857, 0, 0.9055], ["Ag", "2a", 0.7299, 0, 0.6152], ["Al", "2a", 0.2725, 0, 0.3506], ["Al", "2a", 0.3656, 0, 0.8112], ["Al", "2a", 0.4529, 0, 0.2675], ["Al", "2a", 0.5475, 0, 0.7252], ["Al", "2a", 0.6368, 0, 0.1744], ["Al", "2a", 0.8175, 0, 0.0763], ["Al", "2a", 0.9087, 0, 0.5401]], "relaxed_in": "r²SCAN", "starting_structure": "a calculated one from the Alexandria database"}, "ground_state": {"method": "r²SCAN", "program": "dft", "energy_above_hull_meV_per_atom": 61, "magnetic_order": "none"}, "notes_on_the_results": {"notes": ["At Al1, a coarser mesh of k-points changes the gradient by 7%.", "At Al2, a coarser mesh of k-points changes the gradient by 7%.", "At Al3, a coarser mesh of k-points changes the gradient by 9%.", "At Al4, a coarser mesh of k-points changes the gradient by 6%.", "At Al5, a coarser mesh of k-points changes the gradient by 7%.", "At Al6, a coarser mesh of k-points changes the gradient by 7%.", "At Al7, a coarser mesh of k-points changes the gradient by 5%.", "By Löwdin's projections, Al2's p orbital along the axis of Vzz holds 0.79 electrons, and the two across it 0.76 each on average; Al6's p orbital along the axis of Vzz holds 0.76 electrons, and the two across it 0.76 each on average; Al7's p orbital along the axis of Vzz holds 0.68 electrons, and the two across it 0.76 each on average. These counts move charge from anions to cations, so they compare only between sites with like neighbours, and to about 0.03 electron. In our tests an imbalance of under 0.2 electron followed the gradient poorly.", "At Ag1, Ag2, Ag3 and Ag4, a coarser mesh of k-points may change the gradient by up to a quarter, or by 0.04 × 10²¹ V/m² where it is small.", "Where the asymmetry is near 1, Vzz's sign and axis say little.", "The remaining notes are on the crystal's structure and ground state.", "Another structure of this formula, one from Alexandria in space group C2/m, lies 45 meV per atom below the crystal."]}, "run_times": {"this_property": ["r²SCAN single point with electric field gradients, 2 runs (11 atoms): 16 s (540 k-points) and 29 s (1,080 k-points) on 16 vCPUs (Intel Xeon).", "r²SCAN single point (11 atoms, 540 k-points): 31 s on 16 vCPUs (Intel Xeon).", "Together these used 20 vCPU-minutes."]}}